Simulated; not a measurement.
{"formula": "CuZnS2", "space_group": "P-4m2", "property": "relaxed structure and formation energy", "method": {"name": "r²SCAN", "program": "dft", "known_error": "On compounds other than oxides and halides in our tests, it missed measured formation enthalpies by 0.06 eV per atom and volumes by 1.6% on average. Its competing phases and elements may have used any of our builds. Put on one zero, their energies agreed within 0.13 meV per atom in nine of ten, but about one magnetic run in fifty ended in another state."}, "notes": ["A learned potential took the relaxation's first steps, and DFT finished it. No distortion of lower symmetry was looked for, except any that an order of spins or orbitals brings, so the crystal may be unstable against one.", "The hull is built from a list of measured and predicted phases of these elements, in the same method. Most of those were relaxed by a learned potential and then loosely by DFT, which in a few left the potential's cell as it was.", "In our tests the cohesive energies of 22 transition metals missed by 0.4 eV per atom on average, and a compound carries its elements' errors in proportion.", "The states at the Fermi level are averaged over about 0.1 eV.", "The formation energy is relative to fcc Cu, hcp Zn and orthorhombic S₈."], "caution": "Some of these results are doubtful; see the notes after them.", "values": {"formation_energy_eV_per_atom": -0.573, "energy_above_hull_meV_per_atom": 64, "cohesive_energy_eV_per_atom": 3.39, "band_gap_eV": 0.0, "states_at_fermi_level_per_eV_per_atom": 0.68, "unenhanced_sommerfeld_coefficient_mJ_per_K2_per_mol_of_atoms": 1.61, "density_g_per_cm3": 4.36, "volume_Å3_per_atom": 18.39, "magnetic_order": "ferromagnetic", "kind_of_order_is_decided_in_this_method": false, "net_moment_μB_per_formula_unit": 0.13, "dimensions_of_bonding": 3, "is_polar": false, "nearest_neighbours_Å": {"Cu–S": 2.26, "Zn–S": 2.31}, "neighbours": {"Cu": "4 S at 2.26 Å [CuS₄ tetrahedron]", "Zn": "4 S at 2.31 Å [ZnS₄ tetrahedron]", "S": "2 Cu at 2.26 Å and 2 Zn at 2.31 Å"}, "shortest_distances_of_other_pairs_Å": {"Cu–Cu": 3.69, "Zn–Zn": 3.69, "Cu–Zn": 3.76}, "lowest_mixture_of_other_formulas": [{"formula": "ZnS", "space_group": "F-43m", "share_of_atoms": 0.5, "formation_energy_eV_per_atom": -0.982, "structure_is_from": "the Materials Project"}, {"formula": "CuS", "space_group": "R-3m", "share_of_atoms": 0.5, "formation_energy_eV_per_atom": -0.293, "structure_is_from": "our own calculations"}], "energy_above_that_mixture_meV_per_atom": 64}, "structure": {"cell": {"a": 3.688, "c": 5.407}, "sites": [["Cu", "1a", 0, 0, 0], ["Zn", "1c", 0.5, 0.5, 0.5], ["S", "2g", 0, 0.5, 0.2423]], "relaxed_in": "r²SCAN", "before_relaxation": {"source": "a calculated one from the Alexandria database", "space_group": "P-4m2", "cell": {"a": 3.73, "c": 5.448}, "sites": [["Cu", "1a", 0, 0, 0], ["Zn", "1c", 0.5, 0.5, 0.5], ["S", "2g", 0, 0.5, 0.2414]]}}, "notes_on_the_results": {"notes": ["Through its 4 S, Cu shares corners with 4 Cu (Cu–S–Cu 109°) and 8 Zn. Through its 4 S, Zn shares corners with 8 Cu and 4 Zn (Zn–S–Zn 106°).", "Another structure of this formula, one from Alexandria in space group R3m, lies 17 meV per atom below the crystal. That structure has a formation energy of −0.590 eV per atom and 18.4 Å³ per atom, and is listed with 4 atoms in its primitive cell. On its own mesh of k-points, that structure's gap is zero in r²SCAN.", "The CuS in the mixture lies 8 meV per atom below a measured form, which is in space group P6_3/mmc (COD 9009723).", "The magnetic order is undecided, since the lowest states are too close to rank with confidence. DFT often gives a metal weak moments that the real one lacks, so this one's may not be real."]}, "run_times": {"relaxation_and_ground_state": ["The learned potential PET-MAD, first guess at the structure, which DFT may not use (4 atoms): 12 s on 4 vCPUs (AMD EPYC).", "r²SCAN single point, 20 runs: from 5 s (4 atoms, 150 k-points, spin-polarised, light settings) to 29 s (8 atoms, 250 k-points, spin-polarised, light settings) on 4 vCPUs, summing to 3.6 min.", "r²SCAN relaxation (4 atoms, 490 k-points, spin-polarised, 5 steps): 26 s on 4 vCPUs (Intel Xeon).", "r²SCAN relaxation, 3 runs (4 atoms, 2,916 k-points): from 13 s (6 steps) to 43 s (spin-polarised, 5 steps) on 16 vCPUs (Intel Xeon), summing to 90 s.", "r²SCAN single point with band energies (4 atoms, 2,916 k-points, bands at 270 k-points, spin-polarised): 11 s on 16 vCPUs (AMD EPYC).", "Together these used 44 vCPU-minutes."]}}